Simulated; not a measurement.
{"formula": "YP7", "space_group": "P2_1/c", "property": "refractive index and optical absorption", "method": {"name": "r²SCAN by independent particles, moved to HSE06's gap, without excitons, local fields, phonons or spin–orbit coupling", "program": "dft", "known_error": "In our tests on 54 crystals with direct gaps over 1.2 eV, it missed the refractive index measured below the gap by 3% on average, while Abbe numbers were about a quarter too high, and absorption near the edge was often only half the measured."}, "notes": ["The onsets share the error of HSE06's gap. In our tests on 150 semiconductors to which it gave 1 to 4 eV, HSE06 missed the measured gap by 0.3 eV on average, and was up to about 1 eV too narrow in ionic ones.", "Coordinates of k are in the reciprocal axes of the conventional cell."], "caution": "Some of these results are doubtful; see the notes after them.", "values": {"refractive_index_at_long_wavelengths": 3.67, "electronic_permittivity": 13.5, "refractive_index_at_589_nm": 4.45, "refractive_index_at_589_nm_by_polarisation": {"at 12° from a": 4.22, "at 27° from c": 4.43, "along b": 4.7}, "birefringence_at_long_wavelengths": 0.132, "birefringence_at_589_nm": 0.481, "abbe_number": null, "onset_of_direct_absorption_at_1_per_μm_eV": 1.5, "onset_above_band_gap_eV": 0.36, "onset_of_direct_absorption_at_10_per_μm_eV": 1.95, "direct_absorption_at_589_nm_per_μm": 11, "efficiency_of_an_ideal_solar_cell_0.5_μm_thick_by_direct_absorption_percent": 22.9}, "structure": {"cell": {"a": 6.787, "b": 11.562, "c": 10.046, "beta": 128.75}, "sites": [["Y", "4e", 0.1107, 0.152, 0.2166], ["P", "4e", 0.1653, 0.0131, 0.5052], ["P", "4e", 0.2545, 0.5969, 0.6713], ["P", "4e", 0.2834, 0.72, 0.2503], ["P", "4e", 0.3064, 0.1905, 0.0282], ["P", "4e", 0.3068, 0.0321, 0.9092], ["P", "4e", 0.3066, 0.6619, 0.0494], ["P", "4e", 0.361, 0.1155, 0.738]], "relaxed_in": "r²SCAN", "starting_structure": "a guess, made by putting other elements into another crystal's structure, and relaxing or resizing it with learned potentials"}, "ground_state": {"method": "r²SCAN", "program": "dft", "energy_above_hull_meV_per_atom": 49, "magnetic_order": "none"}, "notes_on_the_results": {"notes": ["Every transition is moved up by 0.39 eV, which makes the least direct gap 1.32 eV, as in HSE06. The band gap in HSE06 is 1.14 eV, and without phonons nothing is absorbed between the two.", "The transition across r²SCAN's least direct gap, at a point near k = (0.41, 0.01, −0.85), is forbidden or nearly so: its Kane energy 2|p|²/m is under 0.01 eV. The first transition at that point whose mean Kane energy is 1 eV or more lies 1.54 eV higher.", "Some polarisation reaches 1 per μm at 1.48 eV, and at 1.63 eV all of them do, a spread of 0.15 eV. The first polarisation lies at 17° from a and the last at 10° from c, 58° apart.", "Up to 8 eV, the mean ε₂, smoothed, has a peak of 19 at 4.2 eV.", "Light of 589 nm lies above the direct gap, so the index there is the real part of a complex one, which we haven't tested and which can change fast with the wavelength. The mean index rises by 0.0729 from 656 to 486 nm, for an Abbe number of 47.4, which doesn't count, since the crystal absorbs at or near those wavelengths.", "Sunlight (AM1.5G) offers 42.9 mA/cm² above the band gap of 1.14 eV, of which a film 500 nm thick on a mirror, with no reflection at its front, absorbs 29.6 by direct transitions. With only the radiative loss of a perfect absorber with that gap, a film's efficiency would be 22.9%.", "The remaining notes are on the crystal's structure and ground state.", "At its size, the gap in r²SCAN is typically 20 to 40% too narrow, by our tests, and can be under half the real one."]}, "run_times": {"this_property": ["HSE06 single point with band energies (32 atoms, 24 k-points, bands at 7 k-points): 47 s on 32 vCPUs (AMD EPYC).", "r²SCAN single point with independent-particle optics, 2 runs (32 atoms, 60 k-points): 26 s (1 k-point for the optics, 64 empty bands) and 11 min (139 empty bands) on 16 vCPUs (AMD EPYC).", "Together these used 3.4 vCPU-hours."]}}